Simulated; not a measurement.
{"formula": "PdS", "space_group": "P4_2/m", "property": "point defect", "of": {"defect": "Cl on S's site"}, "method": {"name": "HSE06 supercell at one k-point, with the atoms held where r²SCAN left them after a search in PBEsol, and corrected for its size", "program": "VASP 6.6.1, with our DFT code for the band gap and the permittivities, and pydefect 0.10.1 for the correction", "known_error": "Twenty donors' levels were 0.13 eV from measured ones on average, but the eight deeper than 0.1 eV were 0.3 off and the worst 1.2."}, "notes": ["Charges from +1 to −1 were calculated, in a supercell of 64 atoms whose images lie 11.3 Å apart. There, at one mean-value k-point, away from Γ, VASP relaxed eight defect structures with PBEsol, and then, with r²SCAN, the best at each charge that the defect held. A relaxation stops, often at its first step in the second functional, once it is predicted to gain under 4 meV more in the first or 8 meV in the second, and that gain is counted. One that runs out of steps may have up to 50 meV left. The size correction (after Kumagai and Oba) uses a static permittivity of 18 to 20 by axis, from our DFT code's perturbation theory with r²SCAN. That functional gives this crystal a direct gap of only 0.29 eV, so the permittivity is a rough one, from a coarse k-mesh that avoids the points of high symmetry.", "This method can miss carriers that trap themselves on low-spin Co in its oxides, so it may miss one on Pd here, and a shallow level may in truth be deep.", "A DX centre isn't ruled out, since the search has missed that deep state of charge −1 in other such donors. Only the nearest neighbours are listed, so longer bonds may be left out.", "A shallow level's depth isn't the hybrid's own, since the model takes its mass and permittivity from the study in r²SCAN."], "caution": "Some of these results are doubtful; see the notes after them.", "values": {"host_band_gap_eV": 0.85, "stable_charges": [1, 0], "transition_levels": [{"charges": "+1/0", "above_valence_band_eV": 0.83, "below_conduction_band_eV": 0.02, "kind": "shallow donor"}]}, "structure": {"cell": {"a": 6.474, "c": 6.636}, "sites": [["Pd", "2c", 0, 0.5, 0], ["Pd", "2e", 0, 0, 0.25], ["Pd", "4j", 0.4681, 0.2573, 0], ["S", "8k", 0.193, 0.3079, 0.2287]], "relaxed_in": "r²SCAN", "starting_structure": "a measured one from the Crystallography Open Database"}, "ground_state": {"method": "r²SCAN", "program": "our DFT code", "energy_above_hull_meV_per_atom": 0, "magnetic_order": "none"}, "notes_on_the_results": {"notes": ["VASP then ran HSE06 on two of the defect's structures and on the perfect cell, with the atoms held. Those are the states that were stable in r²SCAN or might become so, and the hybrid hasn't tested any other charge. The valence-band top is the perfect cell's highest level, moved by r²SCAN's step from its k-point to the true top, and the gap of 0.9 eV is HSE06's by our DFT code.", "As the Fermi level rises through the gap, the defect's charge goes from +1 to 0. (+1/0) is shallow: no deeper state of its electron was found, and a hydrogen-like model with a calculated band mass of 0.41 free-electron masses binds it by roughly 0.016 eV. No negative state was found to be stable in the gap.", "Counting from the valence-band top, the study from r²SCAN's energies, in the same gap, has (+1/0) shallow, about 0.016 eV from the conduction-band bottom by a hydrogen-like model.", "At a charge of +1, it has 4 Pd at 2.41 to 2.47 Å, where S had 4 Pd at 2.33 to 2.36 Å.", "In HSE06 some of the charge is in a band at a charge of 0, so that state is left out.", "These further numbers aren't settled. A state at a charge of 0 isn't counted, since some of the charge is in a band. If it is counted, then by HSE06's own states, at +1 and 0, (+1/0) lies 0.20 eV inside the conduction band. The energy of so spread an electron depends on the cell. At its one k-point, the perfect crystal's lowest empty level lies 0.49 eV above the conduction-band bottom, and the electron gains up to 0.12 eV by exchange with itself.", "The remaining notes are on the crystal's structure and ground state.", "In r²SCAN, a gap as narrow as this crystal's is often half the real one, or less."]}, "run_times": {"this_property": ["Our DFT code, r²SCAN single point (16 atoms, 36 k-points): 7 s on 4 vCPUs (Intel Xeon 6975P-C).", "Our DFT code, HSE06 single point with band energies (16 atoms, 54 k-points, bands at 4 k-points): 82 s on 16 vCPUs (AMD EPYC).", "Our DFT code, HSE06 single point (16 atoms, 54 k-points): 77 s on 16 vCPUs (Intel Xeon).", "Our DFT code, r²SCAN single point with band energies (16 atoms, 5×5×5 k-mesh, bands at 4 k-points): 16 s on 4 vCPUs (Intel Xeon Platinum 8488C).", "Our DFT code, r²SCAN DFPT permittivity and Born charges with their ground state (16 atoms, 32 k-points): 11 min on 4 vCPUs (Intel Xeon Platinum 8488C).", "Our DFT code, r²SCAN DFPT Γ-point phonons with their ground state (16 atoms, 32 k-points): 68 min on 4 vCPUs (Intel Xeon Platinum 8259CL).", "pydefect, finite-size charge corrections, 8 runs: 2 s each on 4 vCPUs, summing to 16 s.", "Its runs, timed or not, include those on the perfect crystal, and the semilocal search for the defect's structures."]}}